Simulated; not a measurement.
{"formula": "Y3Zn", "space_group": "Cmcm", "property": "orbital make-up of the electronic states", "method": {"name": "r²SCAN, with Löwdin's projections of the states", "program": "our DFT code", "known_error": "In our tests on 61 crystals, our DFT code and VASP agreed within 0.05 eV on a centre and 1 point on a share nine times in ten, but another choice of orbitals often changes a share by 10 to 60% of itself, and typically moves a centre by 0.1 eV, or by 0.3 for an early metal's d and 0.7 for a metal's p."}, "notes": ["Our DFT code projects the states on free atoms' orbitals, made orthogonal by Löwdin's method, and our own script averages over energy, so counts and shares are approximate.", "A shell's centre is the mean energy of the middle 80% of its filled states, over all its element's atoms, and its marks are the means around their 10% and 90% points. Its count includes its share of the bonds, so a formally empty shell has one too.", "In our tests against measurement (in arXiv:1505.05245 and arXiv:2007.11150), r²SCAN put the d states of Zn and Cd 1.6 to 3.2 eV too high.", "Energies are from the Fermi level, and states are counted down to −17 eV. A shell may have gaps between its marks, so its centre is a mean and needn't be a level. Weight in a distant band can pull a mark far out, and the centre too.", "Densities of states are of both spins, and are converged to about 5%, except beside narrow peaks and in dips. Those at the Fermi level are averaged over about 0.1 eV, so beside a steep edge they take in its tail.", "The rest of the states lies in shells that aren't named, such as most elements' outer s, or in no orbital, as between the atoms. Most metals' empty p shells aren't projected on, so their neighbours' counts and shares take in part of that weight.", "The d shell of Y is wide enough to take in part of the neighbours' states, so its weight in the filled states and at the Fermi level can be too high.", "The remaining notes are on the crystal's structure and ground state.", "r²SCAN can give a metal moments that are too large, or that the real one lacks, and can choose the wrong order."], "structure": {"cell": {"a": 3.714, "b": 12.71, "c": 9.698}, "sites": [["Y", "4c", 0, 0.0628, 0.25], ["Y", "8f", 0, 0.3664, 0.0557], ["Zn", "4c", 0, 0.7495, 0.25]], "relaxed_in": "r²SCAN", "starting_structure": "a calculated one from the Alexandria database"}, "values": {"filled_shells": {"Y 4d": {"electrons_per_atom": 2.1, "centre_eV": -1.07, "lower_mark_eV": -3.1, "upper_mark_eV": -0.2}, "Zn 3d": {"electrons_per_atom": 9.9, "centre_eV": -7.11, "lower_mark_eV": -7.2, "upper_mark_eV": -7.1}}, "states_at_the_fermi_level_per_eV_per_atom": 0.82, "mean_states_per_eV_per_atom_in_ranges_from_the_fermi_level": {"−1.5 to 0 eV": 0.98, "−0.3 to 0 eV": 0.93, "0 to 0.3 eV": 0.69, "0 to 1.5 eV": 1.1}, "shares_at_the_fermi_level_percent": {"Y 4d": 75, "the rest": 24}, "states_at_the_fermi_level_per_eV_per_atom_of_its_element": {"Y 4d": 0.83, "Zn 3d": 0.011}}, "ground_state": {"method": "r²SCAN", "program": "our DFT code", "energy_above_hull_meV_per_atom": 31, "magnetic_order": "antiferromagnetic"}, "notes_on_the_results": {"notes": ["Within 1.5 eV of the Fermi level the density of states, per eV and atom and averaged over about 0.1 eV, is highest (1.56) at +0.95 eV. Within 1.5 eV of the Fermi level it is lowest (0.44) at −1.15 eV."]}, "run_times": {"this_property": ["Our DFT code, r²SCAN single point with density of states (8 atoms, 400 k-points, 2,268-point k-mesh for the density of states, spin-polarised): 3.2 min on 16 vCPUs (Intel Xeon)."]}}